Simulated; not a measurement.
{"formula": "C3H9F6N3O2V2", "space_group": "P222_1", "property": "vacancy", "of": {"defect": "F vacancy", "charge": 0}, "method": {"name": "r²SCAN+U+rVV10 (U = 1 eV on V) supercell, relaxed in a fixed cell", "program": "dft", "known_error": ""}, "notes": ["Only the neutral defect was calculated, though in a crystal with a gap a charged one may cost less.", "An element's sites are numbered in the order in which the structure lists them.", "The remaining notes are on the crystal's structure and ground state.", "r²SCAN+U+rVV10 can choose the wrong magnetic order, or give one to a crystal that really has none.", "A U can give moments to a compound with one d electron that really has none, as it does the metal SrVO₃, and VO₂, whose ions really pair."], "values": {"formation_energy_with_its_atom_put_in_its_element_eV": null, "element_as": null, "change_of_net_moment_muB": null}, "structure": {"cell": {"a": 3.84, "b": 6.513, "c": 19.643}, "sites": [["V", "4e", 0.4289, 0.4347, 0.0821], ["C", "2c", 0, 0.1993, 0.25], ["C", "4e", 0.1011, 0.1239, 0.7216], ["O", "4e", 0.4337, 0.4825, 0.8417], ["N", "2a", 0.939, 0, 0], ["N", "4e", 0.1598, 0.0782, 0.2948], ["H", "2c", 0, 0.3645, 0.25], ["H", "4e", 0.096, 0.0424, 0.04], ["H", "4e", 0.2133, 0.2481, 0.6927], ["H", "4e", 0.2162, 0.1218, 0.5132], ["H", "4e", 0.3097, 0.1242, 0.3353], ["F", "4e", 0.0701, 0.4121, 0.4331], ["F", "4e", 0.4286, 0.144, 0.096], ["F", "4e", 0.435, 0.3219, 0.9744]], "relaxed_in": "r²SCAN+U+rVV10 (U = 1 eV on V)", "starting_structure": "a measured one from the Crystallography Open Database"}, "ground_state": {"method": "r²SCAN+U+rVV10", "program": "dft", "energy_above_hull_meV_per_atom": 105, "magnetic_order": "antiferromagnetic"}, "notes_on_the_results": {"notes": ["Its energy isn't settled. Of the 250 atoms over 5.0 Å away, it moves 1 by more than the 0.5 Å that is allowed. The largest such move is H's 0.55 Å, so the supercell may be too small for it, or the crystal unstable. In a supercell of 300 atoms that repeats every 13.0 Å, the calculation gave 4.38 eV for the vacancy on F1, against F₂'s fitted energy. The cell's net moment changed by 1.00 μB. A lone vacancy's energy in this crystal may be very different, so nothing here counts as a value. A learned potential (PET-OMat) gave DFT its first guess."]}, "run_times": {"this_property": ["Choice of a supercell: 1 s on 16 vCPUs (AMD EPYC).", "The learned potential PET-OMat, relaxations of a supercell with a vacancy (299 atoms, 3 defect positions): 20 min on 16 vCPUs (Intel Xeon).", "r²SCAN+U+rVV10 relaxation in a fixed cell, 7 runs (3 k-points, spin-polarised): from 4.2 min (299 atoms, 8 steps) to 20 min (299 atoms, 10 steps) on 16 vCPUs, summing to 78 min.", "r²SCAN+U+rVV10 single point, 4 runs (spin-polarised): from 32 s (100 atoms, 9 k-points) to 11 min (299 atoms, 8 k-points) on 16 vCPUs, summing to 18 min.", "Together these used 31 vCPU-hours.", "Its runs, timed or not, include those on the perfect crystal, but not any shared ones behind its element's energy."]}}